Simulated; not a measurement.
{"formula": "Sr2Mg6Ag3", "space_group": "P-62m", "property": "plasma frequency and Fermi velocity", "method": {"name": "r²SCAN", "program": "The DFT code and BoltzTraP2 26.3.1", "known_error": "In our tests on 28 metals, its plasma frequencies missed the measured ones by 13% in the median and were mostly too high, most of all in the magnets Fe and FeSn, at 1.7 and 2.6 times the measured."}, "notes": ["BoltzTraP2 interpolated the bands from 2784 irreducible k-points. The sums over the Fermi surface are at 300 K, without spin–orbit coupling. The plasma frequency is Drude's, unscreened. All electrons are taken to have one mean free path λ, which isn't calculated. Correlations that make electrons heavier are left out."], "values": {"plasma_frequency_eV": 5.06, "rms_fermi_velocity_1e5_m_per_s": 6.81, "resistivity_times_mean_free_path_1e-16_ohm_m2": 13.9, "lowest_plasma_frequency_eV": 4.67, "highest_plasma_frequency_eV": 5.76, "resistivity_times_mean_free_path_along_best_axis_1e-16_ohm_m2": 11.1, "resistivity_times_mean_free_path_along_worst_axis_1e-16_ohm_m2": 15.9}, "structure": {"cell": {"a": 8.561, "c": 4.535}, "sites": [["Sr", "2c", "1/3", "2/3", 0], ["Mg", "3f", 0.2035, 0, 0], ["Mg", "3g", 0.7141, 0, 0.5], ["Ag", "3g", 0.3843, 0, 0.5]], "relaxed_in": "r²SCAN", "starting_structure": "a calculated one from the Alexandria database"}, "ground_state": {"method": "r²SCAN", "program": "dft", "energy_above_hull_meV_per_atom": 93, "magnetic_order": "none"}, "notes_on_the_results": {"notes": ["The plasma frequency is 4.67 eV in the ab plane and 5.76 along c, with a root mean square of 5.06. On their own k-mesh, these sums have 0.55 states per eV and atom at the Fermi level.", "The resistivity times λ is 15.9 × 10⁻¹⁶ Ω m² in the ab plane and 11.1 along c, with a harmonic mean of 13.9."]}, "run_times": {"this_property": ["r²SCAN single point with band energies (11 atoms, 225 k-points, bands at 42 k-points): 41 s on 4 vCPUs (Intel Xeon).", "r²SCAN single point with band energies, 11 runs (11 atoms, 225 k-points): from 11 s (bands at 80 k-points) to 48 s (bands at 1,392 k-points) on 16 vCPUs, summing to 5.2 min.", "BoltzTraP2, band interpolation and Boltzmann transport, 6 runs (11 atoms, 7 bands): from 9 s (42 irreducible k-points) to 1.8 min (2,784 irreducible k-points) on 4 vCPUs (AMD EPYC), summing to 3.1 min.", "Together these used 98 vCPU-minutes."]}}